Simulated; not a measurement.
{"series": "A radical breaks one of a surface atom's bonds (the etchant: H; the surface: α-cristobalite SiO₂(101) with 4.9 single silanols per nm²; the site: 1; the bond: to *NH (a back bond); the atom's end groups: F; the atom's bonds to the solid: 3; the atom's replaced neighbours: 3 NH)", "what_changes": "the atom that the radical attacks", "about": "These values are gathered from the members' own records, and the series may have further members that aren't given here. A pair of members is compared in the methods that have both. The methods disagree on it if two put it in opposite orders, each by more than any stated margin, and it's otherwise too close to tell if one is within that margin. Signs are counted likewise. A percentage is null where the mean size is within the margin. Agreement between methods doesn't show that they're right.", "quantities": [{"quantity": "the adsorption energy, in eV", "methods_and_checks": ["Plane-wave PAW DFT on slabs in the DFT code, with no zero-point terms. A learned potential proposed the structures, r²SCAN+rVV10 converged them, and any other method is a single point on those. For five abstractions of H from silanes and germane by H or Br atoms in the gas, whose measured activation energies are 0.03 to 0.22 eV, r²SCAN+rVV10 and HSE06-D3(BJ) gave no barrier, and CCSD(T) on r²SCAN+rVV10's paths was 67% too low, so all missed our mark. The highest step of one atom's removal didn't predict the measured activation energies of eight whole etches of Si and SiO₂, and missed our mark. Three of those, all by halogens or their atoms, had a stage for which no path to a stable product was found, and the other five were off by 0.8 eV on average (about 80%). RPBE has no dispersion term, so can put a state that dispersion binds, as it does a large adsorbed molecule, far too high. The methods' agreement is therefore also counted without it. A value “on a cluster” is a hybrid's on the slab, corrected to the named method on a cluster that is cut from it, and so isn't independent of that hybrid's."], "members": [{"member": "its neighbour", "note": "Its own record lists a doubt.", "r²SCAN+rVV10": -0.07, "CCSD(T) on a cluster": 0.04, "HSE06-D3(BJ)": 0.03, "rev-vdW-DF2": -0.06, "RPBE": 0.09, "ωB97M-V on a cluster": 0.08}, {"member": "the reacting one", "note": "Its own record lists a doubt.", "r²SCAN+rVV10": -0.1, "CCSD(T) on a cluster": -0.03, "HSE06-D3(BJ)": -0.04, "rev-vdW-DF2": -0.08, "RPBE": 0.08, "ωB97M-V on a cluster": 0.01}], "agreement": {"margin": 0.03, "all methods but CCSD(T) on a cluster and RPBE and ωB97M-V on a cluster": {"on_each_member's_sign": {"agree": 1, "disagree": 0, "too_close_to_tell": 1}, "on_each_pair's_order": {"agree": 0, "disagree": 0, "too_close_to_tell": 1}}, "all methods": {"on_each_member's_sign": {"agree": 0, "disagree": 2}, "on_each_pair's_order": {"agree": 0, "disagree": 0, "too_close_to_tell": 1}}, "HSE06-D3(BJ) against r²SCAN+rVV10": {"on_each_member's_sign": {"agree": 1, "disagree": 0, "too_close_to_tell": 1}, "on_each_pair's_order": {"agree": 0, "disagree": 0, "too_close_to_tell": 1}, "mean_difference": 0.08, "mean_absolute_difference_as_percent_of_the_mean_size": 94.1, "mean_absolute_difference_in_changes_between_members_as_percent_of_their_mean_size": null}, "rev-vdW-DF2 against r²SCAN+rVV10": {"on_each_member's_sign": {"agree": 2, "disagree": 0}, "on_each_pair's_order": {"agree": 0, "disagree": 0, "too_close_to_tell": 1}, "mean_difference": 0.015, "mean_absolute_difference_as_percent_of_the_mean_size": 17.6, "mean_absolute_difference_in_changes_between_members_as_percent_of_their_mean_size": null}, "CCSD(T) on a cluster against r²SCAN+rVV10": {"on_each_member's_sign": {"agree": 0, "disagree": 1, "too_close_to_tell": 1}, "on_each_pair's_order": {"agree": 0, "disagree": 0, "too_close_to_tell": 1}, "mean_difference": 0.09, "mean_absolute_difference_as_percent_of_the_mean_size": 105.9, "mean_absolute_difference_in_changes_between_members_as_percent_of_their_mean_size": null}, "RPBE against r²SCAN+rVV10": {"on_each_member's_sign": {"agree": 0, "disagree": 2}, "on_each_pair's_order": {"agree": 0, "disagree": 0, "too_close_to_tell": 1}, "mean_difference": 0.17, "mean_absolute_difference_as_percent_of_the_mean_size": 200.0, "mean_absolute_difference_in_changes_between_members_as_percent_of_their_mean_size": null}, "ωB97M-V on a cluster against r²SCAN+rVV10": {"on_each_member's_sign": {"agree": 0, "disagree": 1, "too_close_to_tell": 1}, "on_each_pair's_order": {"agree": 0, "disagree": 0, "too_close_to_tell": 1}, "mean_difference": 0.13, "mean_absolute_difference_as_percent_of_the_mean_size": 152.9, "mean_absolute_difference_in_changes_between_members_as_percent_of_their_mean_size": null}}}]}